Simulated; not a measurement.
{"property": "core-level binding energies and their shifts (XPS)", "surface": "bare MgO(100)", "species": "Zr(NMe2)4 (tetrakis(dimethylamido)zirconium), adsorbed whole. Its Zr is bonded to 1 O of the surface; 3 of its N are each bonded to 1 Mg of the surface.", "structure_from": "r²SCAN+rVV10 in our DFT code relaxed it, after a search with a learned potential. It's the lowest structure found in which the adsorbate stays whole, and its reactions, which may lead lower, weren't searched for. In that functional it lies at -1.94 eV from the clean slab and the free adsorbate.", "series": ["Core levels after adsorption of compounds of Zr on bare MgO(100), changing the ligands", "Core levels after adsorption of the compounds M(NMe2)4 on bare MgO(100), changing the central atom M", "Core levels after adsorption of Zr(NMe2)4 on bare oxides, changing the oxide"], "slab": "The slab was cut from the bulk crystal, with 3 planes, of which the lowest is held. Its back is bare and relaxed. Here its cell has 48 Mg, 48 O, Zr, 8 C, 4 N and 24 H in all, on 1.41 nm², which makes 0.71 of the added species per nm².", "definition": "A binding energy is the energy that takes one electron out of that atom's core shell, with the other electrons relaxed and the nuclei held, as in the main line of an X-ray photoelectron spectrum (XPS). It counts from the clean face's vacuum level, with the substrate's own lines held where they are on the clean face, as spectra are aligned in practice. A measured spectrum counts from the sample's Fermi level, and so lies several eV lower, so it's the distances between the lines here, the substrate's included, that compare with one. A shift is this line less the other, so that a positive one is a higher binding energy. Its initial-state part is the change in the depth of the shell's Kohn–Sham level without a hole, and its final-state part is the rest, which is negative where the hole is better screened. Satellites, multiplets and vibrations are left out.", "method": "Plane-wave PAW DFT in VASP 6.6.1, in r²SCAN, HSE06 and PBEsol, all on that one structure, with a cutoff of 450 eV, real-space projectors, Gaussian smearing of 0.05 eV, the Γ point, and the Coulomb kernel cut off across the vacuum. The PAW files are Mg_GW, O, Zr_sv, C, N_GW and H. Each energy is the difference of two self-consistent total energies, with and without the hole (ΔSCF). The hole is spherical and has no spin, and the rest of the core is frozen. The runs have no spin. The electron leaves the slab. Our own classical correction turns the thin slab, with a hole in every cell, into a thick solid with one hole. It treats the hole as a charge in a layered dielectric (after Komsa and Pasquarello, Phys. Rev. Lett. 110, 095505, 2013), whose permittivity is the slab's own answer to a field in r²SCAN. With a hole the bands' fillings are held, with few or no empty bands, so VASP's warnings of too few bands and of their order are expected. The energy is minimised until a step gains under 3 meV, or for at most 16 steps (twice, if those still gain over 30), in PBEsol from the ground state's orbitals, and then in each other functional from the last one's. That aims at the state which grows out of the ground state, though where the hole pulls an empty level down, electrons can drift into it. Charges are Bader's, from critic2, and count the hole's own. They're only a rough guide to a shift, since a hole makes its atom's basin swell, and the border between two atoms of one element moves easily. So a species' gain of Bader electrons overstates what the hole draws from the slab, most of all where its atom is bonded to the surface. A bond here is a distance within about 0.4 Å of the sum of two covalent radii.", "scale": "The calculation gives only differences, so each functional is made to match one measured line of each element, which no shift depends on: Zr 3d5/2 at 178.8 eV from the Fermi level in zirconium (as given by the X-Ray Data Booklet), with HSE06 made to match r²SCAN on ZrCl4 gas instead; N 1s at 405.52 eV in NH3 gas (as given by Jana and Herbert, 2023); C 1s at 290.84 eV in CH4 gas (as given by Wang and Chong, 2025); Mg 2p3/2 at 49.5 eV from the Fermi level in magnesium (as given by the X-Ray Data Booklet), with HSE06 made to match r²SCAN on MgCp2 gas instead; O 1s at 539.9 eV in H2O gas (as given by Ozaki et al., 2016). ", "known_errors": "Our lab check was on OH, water and small molecules on oxides, half of them on TiO₂. r²SCAN missed 14 measured shifts between two lines of one element in one sample by 0.30 eV on average, or 11% of their mean size (HSE06 by 0.31 eV and PBEsol by 0.29 eV), and by 1.1 at most, and had the right sign in 14 of the 14 of 0.2 eV or more. It missed 4 distances between lines of unlike elements by 0.34 eV on average, or 0.16% (HSE06 by 0.26 eV and PBEsol by 0.53 eV), and by 0.5 at most. That met our own marks. It had no case like this one, with such a species on this sort of substrate, so these values' errors may be larger. A transition metal's own line in a compound is less sure: r²SCAN missed 6 measured shifts of Ti, Cr, Fe and Co between gases by 0.45 eV on average, or 18% (HSE06 by 0.30 eV). The scale of Zr and Mg is set in a metallic crystal, and carries over to other materials less well. On such scales r²SCAN's binding energies of gases were off from measurements by -0.1 to +0.1 eV for Sn, -1.2 to -0.3 eV for Ti, -1.1 to -0.3 eV for Cr, +0.3 to +0.4 eV for Fe and +0.2 to +0.9 eV for Co (at most 0.3%), and no other element was tested. A distance between such a line and another element's has that error too, and shifts between like compounds should be surer. On the molecules by which we chose the PAW files, r²SCAN's shifts differed on average from those of all-electron PySCF, whose whole core relaxes, by 0.05 eV for Zr (2%; 4 molecules; 0.05 eV in the final-state part alone), 0.04 eV for N (1%; 8 molecules; 0.02 eV in the final-state part alone), 0.05 eV for C (1%; 10 molecules; 0.03 eV in the final-state part alone), 0.29 eV for Mg (12%; 4 molecules; 0.07 eV in the final-state part alone) and 0.03 eV for O (2%; 8 molecules; 0.05 eV in the final-state part alone). In tests on a few insulators and semiconductors, a line moved by 0.03 eV on average and 0.16 at most with the holes twice as far apart, at the same coverage (21 holes, in PBEsol); by 0.03 eV on average and 0.10 at most with a thicker slab (9 holes, in PBEsol); by 0.01 eV on average and 0.08 at most with a finer k-mesh (15 holes, in PBEsol); by 0.03 eV on average and 0.13 at most with a cutoff of 600 eV and exact projectors (9 holes, in r²SCAN). Between our thin slabs of one compound, the distance of the substrate's own lines from each other varies by up to about 0.4 eV (0.7 in SrTiO₃). No shift of a surface species from a free molecule was checked against measurements, and such a one also has the error of the face's vacuum level. The lines are for this coverage, and include the field of the species in the other cells. In three PBEsol tests outside metals, a quarter of the coverage moved a line by 0.14 to 0.37 eV, or 14 to 27% of the species' change to the vacuum level. A line also depends on its structure: bonds 0.02 Å shorter moved one molecule's Hf 4f by 0.22 eV.", "substrate": {"about": "Its own lines are of a hole on one atom near the clean slab's middle, which is only 2 Å under its outermost atoms, moved by their initial-state shifts to the mean of that element's atoms there.", "binding_energy_eV": {"Mg 2p3/2": {"r²SCAN": 53.14, "HSE06": 53.14, "PBEsol": 53.01}, "O 1s": {"r²SCAN": 533.87, "HSE06": 533.69, "PBEsol": 534.04}}, "electronic_permittivity_in_the_slab's_middle_in_r²SCAN": 3.1, "change_of_the_vacuum_level_from_the_clean_face's_in_r²SCAN_eV": -0.06}, "lines": [{"line": "Zr 3d5/2", "atom": "Zr1", "which_is": "Zr in Zr(NMe2)4, bonded to 4 N, and to O of the surface", "atoms_like_it_with_itself": 1, "bond_lengths_ang": {"N": [2.09, 2.11, 2.17, 2.17], "surface O": [2.27]}, "height_over_the_clean_face's_outermost_heavy_atom_ang": 2.6, "binding_energy_eV": {"r²SCAN": 185.1, "HSE06": 185.09, "PBEsol": 184.78}, "shifts": [{"from": "free Zr(NMe2)4's Zr bonded to 4 N", "eV": {"r²SCAN": -0.12, "HSE06": -0.13, "PBEsol": -0.15}, "initial-state_part_in_r²SCAN_eV": 0.73, "final-state_part_in_r²SCAN_eV": -0.85}], "in_r²SCAN": {"bader_charge_without_and_with_the_hole_e": [2.38, 2.28], "species'_gain_of_bader_electrons_with_the_hole": 0.21, "correction_for_the_hole's_images_already_included_eV": 2.33}}, {"line": "N 1s", "atom": "N2", "which_is": "N in Zr(NMe2)4, bonded to 2 C and Zr, and to Mg of the surface", "atoms_like_it_with_itself": 2, "bond_lengths_ang": {"C": [1.46, 1.46], "Zr": [2.17], "surface Mg": [2.29]}, "height_over_the_clean_face's_outermost_heavy_atom_ang": 2.4, "binding_energy_eV": {"r²SCAN": 402.33, "HSE06": 402.36, "PBEsol": 402.48}, "shifts": [{"from": "free Zr(NMe2)4's N bonded to 2 C and Zr", "eV": {"r²SCAN": -0.51, "HSE06": -0.52, "PBEsol": -0.53}, "initial-state_part_in_r²SCAN_eV": 0.19, "final-state_part_in_r²SCAN_eV": -0.7}], "in_r²SCAN": {"bader_charge_without_and_with_the_hole_e": [-1.32, -1.24], "species'_gain_of_bader_electrons_with_the_hole": 0.13, "correction_for_the_hole's_images_already_included_eV": 2.3}}, {"line": "N 1s", "atom": "N3", "which_is": "N in Zr(NMe2)4, bonded to 2 C and Zr, and to Mg of the surface", "atoms_like_it_with_itself": 1, "bond_lengths_ang": {"C": [1.46, 1.46], "Zr": [2.09], "surface Mg": [2.45]}, "height_over_the_clean_face's_outermost_heavy_atom_ang": 2.4, "binding_energy_eV": {"r²SCAN": 402.7, "HSE06": 402.73, "PBEsol": 402.86}, "shifts": [{"from": "free Zr(NMe2)4's N bonded to 2 C and Zr", "eV": {"r²SCAN": -0.14, "HSE06": -0.14, "PBEsol": -0.16}, "initial-state_part_in_r²SCAN_eV": 0.71, "final-state_part_in_r²SCAN_eV": -0.85}], "in_r²SCAN": {"bader_charge_without_and_with_the_hole_e": [-1.32, -1.22], "species'_gain_of_bader_electrons_with_the_hole": 0.14, "correction_for_the_hole's_images_already_included_eV": 2.28}}, {"line": "C 1s", "atom": "C4", "which_is": "C in Zr(NMe2)4, bonded to 3 H and N", "atoms_like_it_with_itself": 8, "bond_lengths_ang": {"H": [1.09, 1.1, 1.1], "N": [1.46]}, "height_over_the_clean_face's_outermost_heavy_atom_ang": 3.2, "binding_energy_eV": {"r²SCAN": 290.06, "HSE06": 290.07, "PBEsol": 290.01}, "shifts": [{"from": "free Zr(NMe2)4's C bonded to 3 H and N (the mean of 8 such atoms, at 290.89 eV in r²SCAN, which lie from 290.81 to 290.98)", "eV": {"r²SCAN": -0.83, "HSE06": -0.85, "PBEsol": -0.86}, "initial-state_part_in_r²SCAN_eV": 0.07, "final-state_part_in_r²SCAN_eV": -0.9}], "in_r²SCAN": {"bader_charge_without_and_with_the_hole_e": [0.39, -0.77], "species'_gain_of_bader_electrons_with_the_hole": 0.11, "range_of_the_like_atoms'_initial-state_shifts_from_this_one_eV": [-0.21, 0.3], "correction_for_the_hole's_images_already_included_eV": 2.33}}, {"line": "N 1s", "atom": "N5", "which_is": "N in Zr(NMe2)4, bonded to 2 C and Zr", "atoms_like_it_with_itself": 1, "bond_lengths_ang": {"C": [1.45, 1.45], "Zr": [2.11]}, "height_over_the_clean_face's_outermost_heavy_atom_ang": 4.7, "binding_energy_eV": {"r²SCAN": 401.9, "HSE06": 401.88, "PBEsol": 402.08}, "shifts": [{"from": "free Zr(NMe2)4's N bonded to 2 C and Zr", "eV": {"r²SCAN": -0.94, "HSE06": -0.99, "PBEsol": -0.93}, "initial-state_part_in_r²SCAN_eV": -0.18, "final-state_part_in_r²SCAN_eV": -0.76}], "in_r²SCAN": {"bader_charge_without_and_with_the_hole_e": [-1.25, -1.21], "species'_gain_of_bader_electrons_with_the_hole": 0.15, "correction_for_the_hole's_images_already_included_eV": 2.47}}, {"line": "Mg 2p3/2", "atom": "Mg6", "which_is": "surface Mg bonded to 5 O, and to N of the species", "atoms_like_it_with_itself": 3, "bond_lengths_ang": {"O": [2.07, 2.1, 2.15, 2.16, 2.24], "species N": [2.34]}, "height_over_the_clean_face's_outermost_heavy_atom_ang": 0.2, "binding_energy_eV": {"r²SCAN": 53.5, "HSE06": 53.56, "PBEsol": 53.34}, "shifts": [{"from": "the substrate's own line", "eV": {"r²SCAN": 0.36, "HSE06": 0.41, "PBEsol": 0.33}, "initial-state_part_in_r²SCAN_eV": 0.33, "final-state_part_in_r²SCAN_eV": 0.03}], "in_r²SCAN": {"bader_charge_without_and_with_the_hole_e": [1.68, 2.25], "range_of_the_like_atoms'_initial-state_shifts_from_this_one_eV": [-0.02, 0.07], "correction_for_the_hole's_images_already_included_eV": 2.1}}, {"line": "O 1s", "atom": "O7", "which_is": "surface O bonded to 4 Mg, and to Zr of the species", "atoms_like_it_with_itself": 1, "bond_lengths_ang": {"Mg": [2.16, 2.18, 2.2, 2.23], "species Zr": [2.27]}, "height_over_the_clean_face's_outermost_heavy_atom_ang": 0.4, "binding_energy_eV": {"r²SCAN": 534.0, "HSE06": 533.9, "PBEsol": 534.12}, "shifts": [{"from": "the substrate's own line", "eV": {"r²SCAN": 0.13, "HSE06": 0.21, "PBEsol": 0.08}, "initial-state_part_in_r²SCAN_eV": 0.75, "final-state_part_in_r²SCAN_eV": -0.62}], "in_r²SCAN": {"bader_charge_without_and_with_the_hole_e": [-1.61, -0.94], "correction_for_the_hole's_images_already_included_eV": 2.14}}], "agreement_of_the_functionals": {"shifts_whose_sign_they_agree_on": 6, "shifts_whose_sign_they_disagree_on": 0, "other_shifts_within_0.1_eV_of_zero_in_one_or_more": 1, "their_mean_span": "0.05 eV, or 12% of the shifts' mean size"}, "clean_face's_top_atoms'_binding_energies_in_r²SCAN_eV": ["O bonded to 5 Mg, 0.0 Å deep: 533.71", "Mg bonded to 5 O, 0.0 Å deep: 53.87"], "structure": {"about": "In Å, with z along the outward normal. The atoms with lines are numbered, and the rest of the species and the slab's nearest atoms follow.", "cell_ang": [[11.866, 0.0, 0.0], [0.0, 11.866, 0.0], [0.0, 0.0, 21.0]], "atoms": ["Zr1 0.00 0.00 0.00", "N2 -2.01 0.81 -0.14", "N3 1.47 1.49 -0.14", "C4 -2.41 2.00 0.60", "N5 -0.05 -0.09 2.11", "Mg6 1.10 -1.89 -2.42", "O7 -0.38 -0.33 -2.21", "C 2.01 -2.09 0.60", "N 0.74 -2.03 -0.11", "C -0.01 -3.22 0.25", "H 1.88 -2.23 1.68", "H 2.63 -2.92 0.21", "H 2.59 -1.17 0.45", "H 0.46 -4.14 -0.13", "H -1.03 -3.20 -0.16", "H -0.08 -3.34 1.34", "C 0.65 0.77 3.03", "C -0.78 -1.09 2.86", "H 1.33 0.19 3.69", "H 1.26 1.51 2.51", "H -0.04 1.31 3.70", "H -1.33 -1.77 2.20", "H -1.51 -0.63 3.54", "H -0.11 -1.70 3.48", "C 2.89 1.34 0.16", "C 1.06 2.85 0.19", "H 3.28 0.42 -0.28", "H 3.08 1.32 1.24", "H 3.45 2.19 -0.26", "H 0.03 3.03 -0.12", "H 1.16 3.07 1.26", "H 1.70 3.57 -0.33", "C -2.84 -0.30 0.29", "H -2.43 -1.27 -0.04", "H -2.93 -0.34 1.38", "H -3.85 -0.26 -0.14", "H -1.88 2.88 0.25", "H -3.48 2.20 0.45", "H -2.23 1.89 1.68", "O 2.57 -3.33 -2.57", "O -0.44 -3.32 -2.64", "O 2.58 -0.34 -2.56", "Mg -1.95 1.17 -2.40", "Mg -1.92 -1.85 -2.64", "Mg 1.17 1.23 -2.55", "O 1.06 -1.80 -4.66", "Mg 1.08 4.13 -2.64", "Mg -0.39 -0.33 -4.71", "O -0.41 2.64 -2.56", "O -3.39 -0.36 -2.63", "O 2.60 2.67 -2.65", "Mg 4.07 1.16 -2.63", "Mg 1.07 -4.79 -2.64", "Mg 4.05 -1.82 -2.62", "Mg 2.55 -3.29 -4.68", "Mg -4.86 1.15 -2.64", "Mg -0.40 -3.29 -4.69", "O -3.39 2.65 -2.58", "Mg -1.89 -4.79 -2.64", "Mg 2.55 -0.34 -4.67", "Mg -4.86 -1.82 -2.64", "Mg 4.05 4.13 -2.64", "Mg -1.89 4.12 -2.63"]}, "run_times": ["the ground state of a slab in VASP, in PBEsol and then r²SCAN and then HSE06, with its answer to a field (133 atoms): 706 s on 16 vCPUs (Intel Xeon).", "a core hole of a slab in VASP, in PBEsol and then r²SCAN and then HSE06, 7 runs (133 atoms): 398 to 819 s each on 16 vCPUs (AMD EPYC, Intel Xeon)."]}